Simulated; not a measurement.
{"series": "MoBr4*, on the clean faces of conductors", "what_changes": "the face", "about": "These values are gathered from the members' own records, and the series may have further members that aren't given here. A pair of members is compared in the methods that have both. The methods disagree on it if two put it in opposite orders, each by more than any stated margin, and it's otherwise too close to tell if one is within that margin. Signs are counted likewise. A percentage is null where the mean size is within the margin. Agreement between methods doesn't show that they're right.", "quantities": [{"quantity": "the energy of MoBr4(g) → MoBr4*, in eV", "methods_and_checks": ["Plane-wave PAW DFT. rev-vdW-DF2 made the structures and vibrations, from starts that learned potentials proposed, and r²SCAN+rVV10, optB88-vdW and RPBE are single points on those structures. optB88-vdW is close kin to rev-vdW-DF2, so their agreement shows little, and RPBE has no dispersion, so it binds large fragments too weakly. A star marks what is adsorbed. Each fragment is alone in its cell on a clean face, where a film that grows is crowded and rough. Energies are electronic, with no zero-point energy unless they say so. Against 9 binding energies of H, O and small molecules on Ru, Rh and Ir, derived from measurements, the mean absolute error was 0.33 eV (29% of the mean size) in rev-vdW-DF2, 0.49 (43%) in r²SCAN+rVV10, 0.33 (29%) in optB88-vdW and 0.29 (25%) in RPBE. In rev-vdW-DF2, all of them were too strong. RPBE's error is mostly that of NH₃ and two alkanes, which it binds too weakly or not at all. In rev-vdW-DF2, 7 differences between them of over 0.2 eV (0.61 on average) were 25% off, and 100% had the right sign. So rev-vdW-DF2 missed our pass mark (0.2 eV and 25%, with differences under 50% off and 85% right in sign). Trends between faces are barely tested. No measured case had a halogen, a precursor or a large ligand, or was on Mo or a compound. In all 26 whole reactions that were checked against tabulated enthalpies (of metal halides, carbonyls and RuO₄), all four methods put the way from the gaseous precursor to the film too far uphill, by a mean 1.6 to 1.9 eV a molecule (47% to 57% of the mean size). Their spread doesn't show this error, and how it's shared among the steps is unknown."], "members": [{"member": "Mo(110)", "note": "In DFT 4 of its 6 starts didn't stay whole, and the lowest of those became Mo* + 4 Br*, so this minimum may be a high and short-lived one, whose energy is no guide to how strongly the face binds it.", "rev-vdW-DF2": -6.38, "r²SCAN+rVV10": -6.63, "optB88-vdW": -6.23, "RPBE": -4.08}, {"member": "Mo(321)", "rev-vdW-DF2": -6.58, "r²SCAN+rVV10": -6.9, "optB88-vdW": -6.47, "RPBE": -4.36}, {"member": "Mo₃Si(110)", "rev-vdW-DF2": -3.6, "r²SCAN+rVV10": -3.33, "optB88-vdW": -3.52, "RPBE": -1.73}, {"member": "Mo₅Si₃(110)", "note": "In DFT 3 of its 5 starts didn't stay whole, and the lowest of those became MoBr3* + Br*, so this minimum may be a high and short-lived one, whose energy is no guide to how strongly the face binds it.", "rev-vdW-DF2": -3.17, "r²SCAN+rVV10": -3.04, "optB88-vdW": -3.13, "RPBE": -1.44}, {"member": "hexagonal MoSi₂(10-11)", "note": "It moves an atom of the slab by 1.02 Å, so it doesn't simply lie on the face as that was cut.", "rev-vdW-DF2": -3.29, "r²SCAN+rVV10": -3.3, "optB88-vdW": -3.12, "RPBE": -1.31}, {"member": "tetragonal MoSi₂(110)", "rev-vdW-DF2": -5.46, "r²SCAN+rVV10": -5.47, "optB88-vdW": -5.34, "RPBE": -3.37}, {"member": "tetragonal MoSi₂(112)", "rev-vdW-DF2": -2.99, "r²SCAN+rVV10": -3.01, "optB88-vdW": -2.96, "RPBE": -1.37}, {"member": "β-Mo₂N(001)", "note": "It has a moment in r²SCAN+rVV10 that differs from rev-vdW-DF2's by over 2 μB, so that energy may include the slab's own magnetism.", "rev-vdW-DF2": -6.08, "r²SCAN+rVV10": -6.69, "optB88-vdW": -6.2, "RPBE": -3.95}], "agreement": {"margin": 0.05, "all methods but RPBE": {"on_each_member's_sign": {"agree": 8, "disagree": 0}, "on_each_pair's_order": {"agree": 24, "disagree": 1, "too_close_to_tell": 3}}, "all methods": {"on_each_member's_sign": {"agree": 8, "disagree": 0}, "on_each_pair's_order": {"agree": 23, "disagree": 3, "too_close_to_tell": 2}}, "r²SCAN+rVV10 against rev-vdW-DF2": {"on_each_member's_sign": {"agree": 8, "disagree": 0}, "on_each_pair's_order": {"agree": 25, "disagree": 1, "too_close_to_tell": 2}, "mean_difference": -0.102, "mean_absolute_difference_as_percent_of_the_mean_size": 4.3, "mean_absolute_difference_in_changes_between_members_as_percent_of_their_mean_size": 17.8}, "optB88-vdW against rev-vdW-DF2": {"on_each_member's_sign": {"agree": 8, "disagree": 0}, "on_each_pair's_order": {"agree": 26, "disagree": 0, "too_close_to_tell": 2}, "mean_difference": 0.0725, "mean_absolute_difference_as_percent_of_the_mean_size": 2.2, "mean_absolute_difference_in_changes_between_members_as_percent_of_their_mean_size": 5.6}, "RPBE against rev-vdW-DF2": {"on_each_member's_sign": {"agree": 8, "disagree": 0}, "on_each_pair's_order": {"agree": 26, "disagree": 2}, "mean_difference": 1.99, "mean_absolute_difference_as_percent_of_the_mean_size": 42.5, "mean_absolute_difference_in_changes_between_members_as_percent_of_their_mean_size": 15.8}}}]}